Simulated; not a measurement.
{"series": "Rh through sheets with no defect", "what_changes": "the sheet", "about": "These values are gathered from the members' own records, and the series may have further members that aren't given here. A pair of members is compared in the methods that have both. The methods disagree on it if two put it in opposite orders, each by more than any stated margin, and it's otherwise too close to tell if one is within that margin. Signs are counted likewise. A percentage is null where the mean size is within the margin. Agreement between methods doesn't show that they're right.", "quantities": [{"quantity": "the barrier for one neutral atom to pass through, from where it lands on the upper face (0 where it falls into the opening; a low one can hide a deep trap, as it leaves out the energy to get away), in eV", "methods_and_checks": ["Plane-wave PAW DFT in our DFT code, on a neutral, free-standing sheet. r²SCAN+rVV10 (in TaS₂ and NbS₂, rev-vdW-DF2) relaxed the minima and paths, which the learned potential PET-MAD-S 1.6 proposed, and the other functionals are single points at its structures. The barriers are unchecked, as we found no measured one for a metal's passage through a known opening. Against related measurements, mostly on supported sheets or bulk crystals, r²SCAN+rVV10 missed two of our marks. Taking a top under the free atom's energy plus 0.3 eV as passable, it gave 4 of 5 reported outcomes (3 of them inferred with DFT's help), but not the only one that was blocked, Au at bilayer silica. For K on graphene it gave a binding 46% (0.46 eV) stronger, and a height just over 7% lower, than those on graphite, against marks of 25% and 7%. It met our marks on 6 bond lengths in graphene's holes (1.2% off on average; 4 are EXAFS fits of N-doped carbon powders) and on adatoms' sites and magnetism (5 of 6 right, but not Co's site). The search can miss a lower path or minimum. A second one, with other random starts and twice the effort, moved 5 of 58 random cases' barriers by over 0.1 eV: one down by 0.4 eV (53%), and four up by 8 to 14%. Another learned potential led DFT to a barrier over 0.1 eV lower in 2 of 27 (by 4 to 5%), and to such a deeper minimum in 1 of 28 (by 7% of its binding). Cells about twice as large moved 10 barriers by 0.05 eV on average (1.5% of their mean, but 45% of the smallest), and their binding energies by up to 7%, though the cases that depend most on the k-mesh weren't among them. In 4 cases VASP, on the same structures, differed by up to 0.02 eV in the barrier (at most 8%) and up to 0.13 eV in the binding energy (29% of that one)."], "members": [{"member": "graphene", "note": "In r²SCAN+rVV10 the cell's moment is 1 μB at the upper landing and 3 at the top, so the barrier assumes that the spin changes freely on the way.", "r²SCAN+rVV10": 8.46, "HSE06+rVV10": 9.33, "rev-vdW-DF2": 8.14, "RPBE": 7.94}, {"member": "hexagonal bilayer SiO₂", "r²SCAN+rVV10": 0.25, "HSE06+rVV10": 0.21, "rev-vdW-DF2": 0.22, "RPBE": 0.22}, {"member": "monolayer 1H-MoSe₂", "r²SCAN+rVV10": 1.99, "HSE06+rVV10": 1.8, "rev-vdW-DF2": 1.91, "RPBE": 2.31}, {"member": "monolayer 1H-MoS₂", "r²SCAN+rVV10": 4.11, "HSE06+rVV10": 3.83, "rev-vdW-DF2": 4.01, "RPBE": 4.44}, {"member": "monolayer 1H-MoTe₂", "note": "A trap lies on the path, out of which the atom has to climb about 1.9 eV in r²SCAN+rVV10, more than the barrier from above.", "r²SCAN+rVV10": 0.82, "HSE06+rVV10": 0.98, "rev-vdW-DF2": 0.79, "RPBE": 0.9}, {"member": "monolayer 1H-NbS₂", "rev-vdW-DF2": 2.12, "r²SCAN+rVV10": 2.37, "RPBE": 2.3}, {"member": "monolayer 1H-TaS₂", "note": "A trap lies on the path, out of which the atom has to climb about 2.7 eV in rev-vdW-DF2, more than the barrier from above.", "rev-vdW-DF2": 2.28, "r²SCAN+rVV10": 2.44, "RPBE": 2.47}, {"member": "monolayer 1H-WS₂", "r²SCAN+rVV10": 4.67, "HSE06+rVV10": 4.65, "rev-vdW-DF2": 4.63, "RPBE": 5.12}, {"member": "monolayer 1T-HfSe₂", "note": "The finer k-mesh moved r²SCAN+rVV10's barrier from 1.24 to 1.55 eV, so it probably depends on the cell's size too.", "r²SCAN+rVV10": 1.55, "HSE06+rVV10": 1.63, "rev-vdW-DF2": 1.41, "RPBE": 1.46}, {"member": "monolayer 1T-HfS₂", "r²SCAN+rVV10": 2.48, "HSE06+rVV10": 2.47, "rev-vdW-DF2": 2.3, "RPBE": 2.41}, {"member": "monolayer 1T-PtSe₂", "note": "A trap lies on the path, out of which the atom has to climb about 1.4 eV in r²SCAN+rVV10, more than the barrier from above. The finer k-mesh moved r²SCAN+rVV10's binding energy from 3.41 to 3.16 eV, so it probably depends on the cell's size too. The finer k-mesh moved r²SCAN+rVV10's barrier from 0.98 to 1.39 eV, so it probably depends on the cell's size too.", "r²SCAN+rVV10": 1.39, "HSE06+rVV10": 1.55, "rev-vdW-DF2": 1.1, "RPBE": 1.29}, {"member": "monolayer 1T-PtS₂", "note": "A trap lies on the path, out of which the atom has to climb about 2.3 eV in r²SCAN+rVV10, more than the barrier from above. The finer k-mesh moved r²SCAN+rVV10's barrier from 2.02 to 2.35 eV, so it probably depends on the cell's size too.", "r²SCAN+rVV10": 2.35, "HSE06+rVV10": 2.67, "rev-vdW-DF2": 2.09, "RPBE": 2.34}, {"member": "monolayer 1T-SnS₂", "r²SCAN+rVV10": 2.0, "HSE06+rVV10": 2.01, "rev-vdW-DF2": 1.97, "RPBE": 2.04}, {"member": "monolayer 1T-TiS₂", "r²SCAN+rVV10": 1.69, "HSE06+rVV10": 1.64, "rev-vdW-DF2": 1.67, "RPBE": 1.68}, {"member": "monolayer 1T-ZrS₂", "note": "The finer k-mesh moved r²SCAN+rVV10's barrier from 2.11 to 2.42 eV, so it probably depends on the cell's size too.", "r²SCAN+rVV10": 2.42, "HSE06+rVV10": 2.56, "rev-vdW-DF2": 2.12, "RPBE": 2.1}, {"member": "monolayer GaS", "note": "A trap lies on the path, out of which the atom has to climb about 2.5 eV in r²SCAN+rVV10, more than the barrier from above. The finer k-mesh moved r²SCAN+rVV10's barrier from 0.14 to 0.20 eV, so it probably depends on the cell's size too.", "r²SCAN+rVV10": 0.2, "HSE06+rVV10": 0.34, "rev-vdW-DF2": 0.14, "RPBE": 0.28}, {"member": "monolayer GaSe", "note": "A trap lies on the path, out of which the atom has to climb about 1.2 eV in r²SCAN+rVV10, more than the barrier from above.", "r²SCAN+rVV10": 0.04, "HSE06+rVV10": 0.01, "rev-vdW-DF2": 0.14, "RPBE": 0.13}, {"member": "monolayer InSe", "note": "A trap lies on the path, out of which the atom has to climb about 1.2 eV in r²SCAN+rVV10, more than the barrier from above.", "r²SCAN+rVV10": 0.45, "HSE06+rVV10": 0.38, "rev-vdW-DF2": 0.48, "RPBE": 0.61}, {"member": "monolayer h-BN", "r²SCAN+rVV10": 5.73, "HSE06+rVV10": 6.37, "rev-vdW-DF2": 5.38, "RPBE": 5.19}], "agreement": {"margin": 0.1, "all methods": {"on_each_member's_sign": {"agree": 18, "disagree": 0, "too_close_to_tell": 1}, "on_each_pair's_order": {"agree": 148, "disagree": 3, "too_close_to_tell": 20}}, "rev-vdW-DF2 against r²SCAN+rVV10": {"on_each_member's_sign": {"agree": 18, "disagree": 0, "too_close_to_tell": 1}, "on_each_pair's_order": {"agree": 159, "disagree": 0, "too_close_to_tell": 12}, "mean_difference": -0.132, "mean_absolute_difference_as_percent_of_the_mean_size": 6.1, "mean_absolute_difference_in_changes_between_members_as_percent_of_their_mean_size": 6.9}, "RPBE against r²SCAN+rVV10": {"on_each_member's_sign": {"agree": 18, "disagree": 0, "too_close_to_tell": 1}, "on_each_pair's_order": {"agree": 153, "disagree": 1, "too_close_to_tell": 17}, "mean_difference": -0.00947, "mean_absolute_difference_as_percent_of_the_mean_size": 7.4, "mean_absolute_difference_in_changes_between_members_as_percent_of_their_mean_size": 12.6}, "HSE06+rVV10 against r²SCAN+rVV10": {"on_each_member's_sign": {"agree": 16, "disagree": 0, "too_close_to_tell": 1}, "on_each_pair's_order": {"agree": 127, "disagree": 1, "too_close_to_tell": 8}, "mean_difference": 0.108, "mean_absolute_difference_as_percent_of_the_mean_size": 7.9, "mean_absolute_difference_in_changes_between_members_as_percent_of_their_mean_size": 12.4}}}, {"quantity": "the atom's binding energy in the deepest minimum that was found at the opening with the sheet's atoms in their places, from the free atom (positive where it binds), in eV", "methods_and_checks": ["Plane-wave PAW DFT in our DFT code, on a neutral, free-standing sheet. r²SCAN+rVV10 (in TaS₂ and NbS₂, rev-vdW-DF2) relaxed the minima and paths, which the learned potential PET-MAD-S 1.6 proposed, and the other functionals are single points at its structures. The barriers are unchecked, as we found no measured one for a metal's passage through a known opening. Against related measurements, mostly on supported sheets or bulk crystals, r²SCAN+rVV10 missed two of our marks. Taking a top under the free atom's energy plus 0.3 eV as passable, it gave 4 of 5 reported outcomes (3 of them inferred with DFT's help), but not the only one that was blocked, Au at bilayer silica. For K on graphene it gave a binding 46% (0.46 eV) stronger, and a height just over 7% lower, than those on graphite, against marks of 25% and 7%. It met our marks on 6 bond lengths in graphene's holes (1.2% off on average; 4 are EXAFS fits of N-doped carbon powders) and on adatoms' sites and magnetism (5 of 6 right, but not Co's site). The search can miss a lower path or minimum. A second one, with other random starts and twice the effort, moved 5 of 58 random cases' barriers by over 0.1 eV: one down by 0.4 eV (53%), and four up by 8 to 14%. Another learned potential led DFT to a barrier over 0.1 eV lower in 2 of 27 (by 4 to 5%), and to such a deeper minimum in 1 of 28 (by 7% of its binding). Cells about twice as large moved 10 barriers by 0.05 eV on average (1.5% of their mean, but 45% of the smallest), and their binding energies by up to 7%, though the cases that depend most on the k-mesh weren't among them. In 4 cases VASP, on the same structures, differed by up to 0.02 eV in the barrier (at most 8%) and up to 0.13 eV in the binding energy (29% of that one)."], "members": [{"member": "graphene", "r²SCAN+rVV10": 1.39, "HSE06+rVV10": 1.27, "rev-vdW-DF2": 1.77, "RPBE": 0.9}, {"member": "hexagonal bilayer SiO₂", "r²SCAN+rVV10": 0.81, "HSE06+rVV10": 0.59, "rev-vdW-DF2": 0.84, "RPBE": -0.28}, {"member": "monolayer 1H-MoSe₂", "r²SCAN+rVV10": 2.7, "HSE06+rVV10": 2.42, "rev-vdW-DF2": 3.01, "RPBE": 2.11}, {"member": "monolayer 1H-MoS₂", "r²SCAN+rVV10": 2.98, "HSE06+rVV10": 2.64, "rev-vdW-DF2": 3.29, "RPBE": 2.35}, {"member": "monolayer 1H-MoTe₂", "note": "In its deepest minimum the guest has opened a bond of the sheet, and pushed one Mo 1.6 Å from its site. That minimum still counts, as each atom keeps at least half of its bonds.", "r²SCAN+rVV10": 4.06, "HSE06+rVV10": 4.14, "rev-vdW-DF2": 4.33, "RPBE": 3.05}, {"member": "monolayer 1H-NbS₂", "rev-vdW-DF2": 5.47, "r²SCAN+rVV10": 4.79, "RPBE": 4.37}, {"member": "monolayer 1H-TaS₂", "rev-vdW-DF2": 5.07, "r²SCAN+rVV10": 4.44, "RPBE": 3.95}, {"member": "monolayer 1H-WS₂", "r²SCAN+rVV10": 2.67, "HSE06+rVV10": 2.38, "rev-vdW-DF2": 2.99, "RPBE": 2.05}, {"member": "monolayer 1T-HfSe₂", "note": "The finer k-mesh moved r²SCAN+rVV10's barrier from 1.24 to 1.55 eV, so it probably depends on the cell's size too.", "r²SCAN+rVV10": 4.1, "HSE06+rVV10": 3.82, "rev-vdW-DF2": 4.68, "RPBE": 3.65}, {"member": "monolayer 1T-HfS₂", "r²SCAN+rVV10": 4.2, "HSE06+rVV10": 3.94, "rev-vdW-DF2": 4.64, "RPBE": 3.62}, {"member": "monolayer 1T-PtSe₂", "note": "In its deepest minimum the guest has taken the site of one Pt, which it has pushed 2.0 Å away. That minimum still counts, as that atom keeps at least half of its bonds. The finer k-mesh moved r²SCAN+rVV10's binding energy from 3.41 to 3.16 eV, so it probably depends on the cell's size too. The finer k-mesh moved r²SCAN+rVV10's barrier from 0.98 to 1.39 eV, so it probably depends on the cell's size too.", "r²SCAN+rVV10": 3.16, "HSE06+rVV10": 2.44, "rev-vdW-DF2": 3.73, "RPBE": 2.81}, {"member": "monolayer 1T-PtS₂", "note": "In its deepest minimum the guest has taken the site of one Pt, which it has pushed 2.0 Å away. That minimum still counts, as that atom keeps at least half of its bonds. The finer k-mesh moved r²SCAN+rVV10's barrier from 2.02 to 2.35 eV, so it probably depends on the cell's size too.", "r²SCAN+rVV10": 3.07, "HSE06+rVV10": 2.28, "rev-vdW-DF2": 3.58, "RPBE": 2.61}, {"member": "monolayer 1T-SnS₂", "r²SCAN+rVV10": 4.63, "HSE06+rVV10": 4.19, "rev-vdW-DF2": 5.13, "RPBE": 4.05}, {"member": "monolayer 1T-TiS₂", "r²SCAN+rVV10": 4.6, "HSE06+rVV10": 4.03, "rev-vdW-DF2": 5.13, "RPBE": 4.1}, {"member": "monolayer 1T-ZrS₂", "note": "The finer k-mesh moved r²SCAN+rVV10's barrier from 2.11 to 2.42 eV, so it probably depends on the cell's size too.", "r²SCAN+rVV10": 4.52, "HSE06+rVV10": 4.22, "rev-vdW-DF2": 4.96, "RPBE": 3.97}, {"member": "monolayer GaS", "note": "The finer k-mesh moved r²SCAN+rVV10's barrier from 0.14 to 0.20 eV, so it probably depends on the cell's size too.", "r²SCAN+rVV10": 4.75, "HSE06+rVV10": 4.53, "rev-vdW-DF2": 4.94, "RPBE": 3.88}, {"member": "monolayer GaSe", "r²SCAN+rVV10": 5.01, "HSE06+rVV10": 4.8, "rev-vdW-DF2": 5.21, "RPBE": 4.18}, {"member": "monolayer InSe", "r²SCAN+rVV10": 4.94, "HSE06+rVV10": 4.71, "rev-vdW-DF2": 5.1, "RPBE": 4.05}, {"member": "monolayer h-BN", "r²SCAN+rVV10": 1.0, "HSE06+rVV10": 0.95, "rev-vdW-DF2": 1.33, "RPBE": 0.59}], "agreement": {"margin": 0.1, "all methods": {"on_each_member's_sign": {"agree": 18, "disagree": 1}, "on_each_pair's_order": {"agree": 136, "disagree": 12, "too_close_to_tell": 23}}, "rev-vdW-DF2 against r²SCAN+rVV10": {"on_each_member's_sign": {"agree": 19, "disagree": 0}, "on_each_pair's_order": {"agree": 148, "disagree": 5, "too_close_to_tell": 18}, "mean_difference": 0.388, "mean_absolute_difference_as_percent_of_the_mean_size": 10.9, "mean_absolute_difference_in_changes_between_members_as_percent_of_their_mean_size": 13.7}, "RPBE against r²SCAN+rVV10": {"on_each_member's_sign": {"agree": 18, "disagree": 1}, "on_each_pair's_order": {"agree": 148, "disagree": 4, "too_close_to_tell": 19}, "mean_difference": -0.622, "mean_absolute_difference_as_percent_of_the_mean_size": 17.4, "mean_absolute_difference_in_changes_between_members_as_percent_of_their_mean_size": 15.7}, "HSE06+rVV10 against r²SCAN+rVV10": {"on_each_member's_sign": {"agree": 17, "disagree": 0}, "on_each_pair's_order": {"agree": 117, "disagree": 4, "too_close_to_tell": 15}, "mean_difference": -0.308, "mean_absolute_difference_as_percent_of_the_mean_size": 9.2, "mean_absolute_difference_in_changes_between_members_as_percent_of_their_mean_size": 15.4}}}]}